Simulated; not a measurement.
{"molecule": "HfF3(OH)", "what": "The cross section and rate for the ionisation of trifluoro(hydroxo)hafnium by electrons, with its polarisability, in the gas", "formula": "HF3HfO", "ligands": {"OH": "hydroxo"}, "about": "Each species is calculated as one molecule in vacuum, in its lowest form found. Molecules are chosen to fill series, and some have never been made.", "series": ["The ions of MF3(OH), in the gas", "The ions of Hf(OH)X3, in the gas", "The ions of HfF3X, in the gas", "The ions of HfFₙ(OH), in the gas", "The ions of HfF₄₋ₙ(OH)ₙ, in the gas"], "method": {"structure": "The lowest form found of the neutral, a singlet, from starts that the learned potential OrbMol-v2 proposed. It was relaxed in ωB97X-D3(BJ), in PySCF.", "cross_section": "The binary-encounter-Bethe (BEB) model of Kim and Rudd (Phys. Rev. A 50, 3954), a formula with no fitted constant, on the binding and kinetic energies of Hartree–Fock orbitals from PySCF 2.15.1. Those are in def2-TZVP. The level with the largest share (99%) of the orbital that ωB97X-D3(BJ)'s ion lacks is moved to ωB97M-V's vertical ionisation energy, as is any that lies above that, and the others keep Hartree–Fock's energies, which are often too deep. The rates depend strongly on those levels, so they're rougher than the peak. It's the total over all the ions that a collision gives, but leaves out excitation followed by autoionisation. Orbitals of like energies are listed together. Atoms beyond Ne have that basis uncontracted, and SBKJC core potentials, after Huo and Kim (Chem. Phys. Lett. 319, 576). Ionisation from those cores is left out.", "on_G₀W₀'s_levels": "The same sum, on ωB97X-D3(BJ)'s orbitals in that basis, with their binding energies from PySCF's G₀W₀ (density-fitted, by analytic continuation), and with no level moved. Each estimates a band of the photoelectron spectrum, without spin–orbit coupling, though beyond about 20 eV a real band often breaks up into satellites. Levels that DFT puts deeper than 40 eV only keep DFT's energies, and are marked so. A level's make-up is Löwdin's, in the free atoms' orbitals.", "dipole_and_polarisability": "ωB97M-V without its VV10 term, in PySCF, with all electrons in x2c-TZVPPall and diffuse functions. The polarisability is the electronic part alone, from the dipole in small static fields."}, "checks_against_measurements": ["On 1 measured peak cross section of a transition metal's compound, BEB on Hartree–Fock's levels is off by 0.30 Å² (2.0%), but that is too few to judge. BEB on G₀W₀'s levels is off by 9.7%.", "The rates, and the cross sections away from the peak, aren't checked.", "On 23 measured first photoelectron bands of transition metals' compounds (mostly closed shells), G₀W₀ is off by a mean of 0.25 eV (2.6%) and at most 0.7 eV, which passes the limit of 5% that was set beforehand. Their deeper levels aren't checked.", "On 16 measured polarisabilities (of hydrides, halides, three metallocenes and OsO4), ωB97M-V is off by a mean of 0.31 Å³ (3.6%), which passes the limit of 6% that was set beforehand, as do its trends. It had no case like this one, so this counts as unchecked."], "vertical_ionisation_energy_eV": {"ωB97M-V": 12.95, "PBE0-D3(BJ)": 12.72, "r²SCAN-D4": 12.42, "B2GP-PLYP-D3(BJ)": 12.99, "CCSD(T)": 13.05}, "Hartree–Fock_orbitals_[binding_eV,kinetic_eV,electrons]": [[14.7, 58.7, 4, "moved to the ionisation energy"], [17.1, 82.3, 8], [17.8, 76.9, 4], [18.2, 80.1, 6], [19.8, 55.2, 2], [35.9, 74.7, 2], [41.0, 100.8, 4], [41.9, 103.5, 2], [47.6, 48.4, 6], [83.4, 33.1, 2], [560.0, 794.4, 2], [714.9, 1013.4, 6]], "BEB_cross_section_Å²": {"15 eV": 0.203, "20 eV": 1.1, "30 eV": 3.51, "50 eV": 6.06, "70 eV": 7.24, "100 eV": 7.8, "200 eV": 7.18, "500 eV": 4.75, "1000 eV": 3.02}, "its_peak": {"eV": 114, "Å²": 7.84}, "BEB_rate_coefficient_for_Maxwellian_electrons_m³_per_s": {"kT = 2 eV": {"value": 3e-17, "with_the_methods'_highest_and_lowest_ionisation_energies": [2.8e-17, 3.9e-17]}, "kT = 3 eV": {"value": 4.2e-16, "with_the_methods'_highest_and_lowest_ionisation_energies": [4.1e-16, 4.9e-16]}, "kT = 5 eV": {"value": 4.4e-15, "with_the_methods'_highest_and_lowest_ionisation_energies": [4.3e-15, 4.8e-15]}, "kT = 10 eV": {"value": 3.3e-14, "with_the_methods'_highest_and_lowest_ionisation_energies": [3.3e-14, 3.5e-14]}}, "on_G₀W₀'s_levels": {"G₀W₀_levels_[binding_eV,kinetic_eV,electrons,make-up]": [[13.1, 61.8, 4, "86% O 2p"], [14.9, 84.6, 6, "98% F 2p"], [15.2, 81.0, 2, "93% F 2p"], [15.6, 75.3, 4, "81% F 2p"], [16.0, 80.0, 6, "87% F 2p"], [18.2, 56.4, 2, "69% O 2p"], [31.4, 75.5, 2, "73% O 2s"], [36.0, 106.6, 6, "87% F 2s"], [42.8, 44.5, 6, "92% Hf 5p", "DFT's"], [74.6, 33.5, 2, "98% Hf 5s", "DFT's"], [523.5, 793.8, 2, "100% O 1s", "DFT's"], [673.3, 1012.9, 6, "100% F 1s", "DFT's"]], "BEB_cross_section_Å²": {"15 eV": 0.183, "20 eV": 1.76, "30 eV": 4.51, "50 eV": 7.38, "70 eV": 8.61, "100 eV": 9.15, "200 eV": 8.27, "500 eV": 5.4, "1000 eV": 3.42}, "its_peak": {"eV": 108, "Å²": 9.17}, "BEB_rate_coefficient_for_Maxwellian_electrons_m³_per_s": {"kT = 2 eV": 4.1e-17, "kT = 3 eV": 6e-16, "kT = 5 eV": 6e-15, "kT = 10 eV": 4.3e-14}, "agreement": "Its first level, at 13.12 eV, is 1% above ωB97M-V's vertical ionisation energy. Its peak is 17% above that on Hartree–Fock's levels, and its rate at kT = 3 eV is 44% above theirs."}, "in_ωB97M-V": {"dipole_moment_D": 2.68, "mean_polarisability_Å³": 5.82}, "atoms_in_ωB97X-D3(BJ)_Å": "Hf 0.000 0.000 0.000; F -0.354 -1.605 -0.979; F -1.655 0.905 0.317; F 0.777 -0.465 1.684; O 1.188 1.124 -0.982; H 1.788 1.682 -1.465", "run_times": ["ωB97X-D3(BJ) relaxations of a neutral species, with its vibrations, and its single points in four functionals and with spin–orbit coupling, and its ions at that structure, its Hartree–Fock orbitals and its dipole in small fields, in PySCF (6 atoms): 542 s on 4 vCPUs (AMD EPYC).", "ωB97X-D3(BJ) single points of a neutral and its cation, with the neutral's Hartree–Fock orbitals and G0W0 levels, in PySCF (6 atoms): 19 s on 4 vCPUs (AMD EPYC)."]}